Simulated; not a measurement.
{"formula": "CsCu3S2", "space_group": "P-3m1", "property": "lattice thermal conductivity", "of": {"temperature_K": 300}, "method": {"name": "the phonons' Boltzmann equation with three-phonon, four-phonon and isotope scattering, and wave-like tunnelling between branches, on forces from r²SCAN+rVV10", "program": "The DFT code, phono3py 4.13 and FourPhonon 1.3, with our own scripts for the force constants", "known_error": "In our test of r²SCAN near 300 K on 7 crystals with such strongly damped phonons, it was typically a factor of 1.4 from the measured value, and mostly too low."}, "notes": ["The crystal is taken as perfectly ordered, and any mixing of its elements on one kind of site, as in a solid solution, would usually lower the conductivity, and greatly if their masses differ widely.", "The conductivity is a mean over directions, for the perfect lattice as it is at 0 K, whether or not that survives to this temperature.", "The force constants were fitted to the forces in 124 randomly displaced supercells, with Born charges found by perturbation theory with r²SCAN.", "The strongest bonds set the cubic forces' share, which says little of a loosely held atom.", "The carriers' medians are weighted by the heat that each mode carries, and that of the free path needn't be the product of the other two. These medians follow whichever modes still carry the heat, so more scattering can raise them.", "Branches are counted from the lowest at each wavevector.", "The phonons' mesh has 1,859 wavevectors, and a listed mode's share of the heat is that of all its equivalent wavevectors together. The modes nearest Γ also stand for the longer waves that the mesh misses, so their shares, and those of the lowest frequencies, depend on the mesh.", "Tunnelling between branches is in the conductivity, and is left out of the shares of the heat and of the medians.", "Wavevectors q are in the reciprocal axes of the conventional cell.", "The remaining notes are on the crystal's structure and ground state.", "r²SCAN+rVV10 puts Cu's and Ag's filled d levels too high, so such a compound's gap is typically 0.6 to 1.1 eV too narrow, and can close."], "caution": "Some of these results are doubtful; see the notes after them.", "values": {"conductivity_W_per_m_K": 1.9, "conductivity_by_axis_W_per_m_K": {"a": 2.1, "b": 2.1, "c": 1.5}, "isotopically_pure_conductivity_W_per_m_K": 1.9, "conductivity_in_100_nm_grains_W_per_m_K": 1.7, "conductivity_by_axis_within_one_100_nm_grain_W_per_m_K": {"a": 1.9, "b": 1.9, "c": 1.2}, "frequency_below_which_heat_is_carried_in_100_nm_grains_cm-1": {"50%": 41, "90%": 83}, "percent_of_heat_by_the_lowest_three_branches_in_100_nm_grains": 77, "lattice_thermal_diffusivity_mm2_per_s": 1.3, "isochoric_heat_capacity_MJ_per_m3_K": 1.46, "heat_carriers": {"median_free_path_nm": 9.1, "median_speed_km_per_s": 2.0, "median_lifetime_ps": 4.5, "percent_of_heat_capacity_that_carries_half_the_heat": 4.4}, "frequency_below_which_heat_is_carried_cm-1": {"50%": 38, "90%": 77}, "percent_of_heat_by_frequency_cm-1": {"0 to 20": 18, "20 to 40": 35, "40 to 60": 27, "60 to 80": 11, "80 to 100": 2, "100 to 120": 1, "120 to 140": 1, "over 140": 5}, "percent_of_heat_by_branch": {"1": 31, "2": 27, "3": 22, "4": 6, "5": 3, "6": 2, "7 to 18": 9}, "modes_that_carry_the_most_heat": [{"branch": 1, "at": "q = (1/13, 0, 0)", "equivalent_wavevectors": 6, "frequency_cm-1": 10, "speed_km_per_s": 2.4, "lifetime_ps": 35, "percent_of_heat": 1.9}, {"branch": 1, "at": "q = (1/13, 0, 1/11)", "equivalent_wavevectors": 6, "frequency_cm-1": 11, "speed_km_per_s": 2.9, "lifetime_ps": 27, "percent_of_heat": 1.7}, {"branch": 3, "at": "q = (0, 0, 1/11)", "equivalent_wavevectors": 2, "frequency_cm-1": 11, "speed_km_per_s": 2.2, "lifetime_ps": 120, "percent_of_heat": 1.6}, {"branch": 3, "at": "q = (1/13, 0, 0)", "equivalent_wavevectors": 6, "frequency_cm-1": 19, "speed_km_per_s": 3.7, "lifetime_ps": 12, "percent_of_heat": 1.5}, {"branch": 1, "at": "q = (1/13, 1/13, 1/11)", "equivalent_wavevectors": 12, "frequency_cm-1": 14, "speed_km_per_s": 2.6, "lifetime_ps": 17, "percent_of_heat": 1.4}, {"branch": 2, "at": "q = (1/13, 0, 0)", "equivalent_wavevectors": 6, "frequency_cm-1": 11, "speed_km_per_s": 2.5, "lifetime_ps": 23, "percent_of_heat": 1.3}, {"branch": 2, "at": "q = (1/13, 1/13, 1/11)", "equivalent_wavevectors": 12, "frequency_cm-1": 21, "speed_km_per_s": 3.3, "lifetime_ps": 6.7, "percent_of_heat": 0.9}, {"branch": 3, "at": "q = (1/13, 0, 1/11)", "equivalent_wavevectors": 6, "frequency_cm-1": 20, "speed_km_per_s": 2.6, "lifetime_ps": 15, "percent_of_heat": 0.8}], "heat_capacity_weighted_anharmonic_linewidth_percent_of_frequency": 4.1, "cubic_forces_at_classical_thermal_displacements_percent_of_harmonic": 24, "four_phonon_percent_of_heat_carrying_phonons_scattering": 15, "tunnelling_percent_of_conductivity": 10}, "structure": {"cell": {"a": 5.278, "c": 6.517}, "sites": [["Cs", "1a", 0, 0, 0], ["Cu", "3f", 0.5, 0, 0.5], ["S", "2d", "1/3", "2/3", 0.2657]], "relaxed_in": "r²SCAN+rVV10", "starting_structure": "a calculated one from the Materials Project"}, "ground_state": {"method": "r²SCAN+rVV10", "program": "dft", "energy_above_hull_meV_per_atom": 15, "magnetic_order": "none"}, "notes_on_the_results": {"notes": ["The conductivity would be 16% higher without four-phonon scattering, and 2% higher in the relaxation-time approximation.", "Our own correction for the longest sound waves, which phono3py's mesh samples poorly, gives 5% of the conductivity.", "The grains' walls are taken to scatter every phonon. The conductivity in grains includes 0.19 W/(m K) of tunnelling, which was calculated again with the walls' scattering added to the modes' widths. The values by axis within one grain include tunnelling.", "Tunnelling isn't calculated again for the mean values without four-phonon scattering and with one isotope of each element, but is held at 0.19 W/(m K).", "By the fitted force constants, the lowest optical mode at Γ is 66 cm⁻¹, moving the atoms mostly perpendicular to c, with 58% of its kinetic energy on Cs and 41% on Cu; and the lowest mode of the waves that double the cell, at L, is 27 cm⁻¹, moving the atoms mostly perpendicular to c, with 43% of its kinetic energy on Cs, 39% on Cu and 18% on S. Under 40 cm⁻¹ the fit can be off by tens of cm⁻¹, and can hide a weak instability. A mode can be low because its atoms are heavy, so these shares needn't show which atom is held most loosely.", "At 300 K its phonons are strongly damped. Heat then also shifts their frequencies, which is left out, and can change the value by a third or more.", "A separate calculation of its harmonic spectrum, by frozen waves, found no imaginary mode at its own wavevectors."]}, "run_times": {"this_property": ["Drawing of randomly displaced supercells: 1 s on 4 vCPUs (Intel Xeon).", "r²SCAN+rVV10 single point, 56 runs: from 7 s (18 atoms, 2×2×2 k-mesh) to 57 s (18 atoms, 12 k-points) on 4 vCPUs, summing to 15 min.", "r²SCAN+rVV10 single point, 72 runs: from 5 s (30 atoms, 2×2×2 k-mesh) to 20 s (30 atoms, 12 k-points) on 16 vCPUs, summing to 11 min.", "r²SCAN DFPT permittivity and Born charges with their ground state (6 atoms, 100 k-points, further k-points of its own for the field's response): 31 s on 4 vCPUs (AMD EPYC 9R45).", "phono3py and FourPhonon, phonon Boltzmann transport with three-phonon scattering and randomly sampled four-phonon processes, after a fit of force constants to given forces (6 atoms, 1,859 three-phonon q-points): 5.1 min on 16 vCPUs (AMD EPYC).", "Together these used 5.2 vCPU-hours."]}}